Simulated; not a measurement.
{"formula": "FeNi3", "space_group": "Cmmm", "property": "magnetic moments under pressure", "method": {"name": "r²SCAN, from cells of slightly less and more volume with the shape and atoms relaxed, at 0 K", "program": "dft", "known_error": "In our tests of r²SCAN on three strongly magnetic metals, the net moment's fall with pressure was within 12% of the measured one in two of them, but three times too small in YFe₂, and in 29 crystals whose d ln m/d ln V was 1 or more, another meta-GGA found no magnetic order in half, and typically differed by a factor of two in the rest."}, "notes": ["The remaining notes are on the crystal's structure and ground state.", "r²SCAN puts the magnetic metals Cr, Fe and Co too low in energy beside many of their compounds, so one that has been made can seem unstable, most of all where that element is among its competing phases.", "r²SCAN can give a metal moments that are too large, or that the real one lacks, and can choose the wrong order."], "structure": {"cell": {"a": 4.948, "b": 7.051, "c": 2.491}, "sites": [["Fe", "2a", 0, 0, 0], ["Ni", "2b", 0.5, 0, 0], ["Ni", "4f", 0.25, 0.25, 0.5]], "relaxed_in": "r²SCAN", "starting_structure": "a calculated one from the Alexandria database"}, "values": {"log_moment_slope_with_log_volume": 0.54, "hydrostatic_bulk_modulus_GPa": 206}, "ground_state": {"method": "r²SCAN", "program": "dft", "energy_above_hull_meV_per_atom": 70, "magnetic_order": "ferromagnetic"}, "notes_on_the_results": {"notes": ["With 2% less and more volume (steps of 0.02 in ln V), and the shape and atoms relaxed, in the same magnetic order, the pressure changes by +4.34 and −3.92 GPa, which is a bulk modulus of 206 GPa. Each 1% of volume changes a by 0.34%, b by 0.31% and c by 0.36%.", "The integral of the spin density's size, which is 1.49 μB per atom, changes by −1.04% when squeezed and by +1.10% when stretched, so d ln m/d ln V is 0.54. The net moment changes by −0.043 and +0.047 μB per formula unit.", "The remaining notes are on the crystal's structure and ground state.", "The crystal lies 70 meV per atom above another structure of this formula, a measured one (COD 9013941) in space group Pm-3m."]}, "run_times": {"this_property": ["r²SCAN relaxation in a fixed cell, 8 runs (4 atoms, 4,800 k-points, spin-polarised, 1 step): 15 to 28 s each on 16 vCPUs (AMD EPYC), summing to 3.0 min."]}}